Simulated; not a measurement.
{"formula": "Tl3PdF6", "space_group": "I4/m", "property": "band gap", "method": {"name": "HSE06, without phonons or spin–orbit coupling", "program": "dft", "known_error": "In our one test on a magnet of a 4d or 5d metal HSE06's gap was about 2 eV wider than the measured one, and in 44 magnetic insulators of 3d metals it missed by 0.7 eV on average."}, "notes": ["Whether the gap is direct is judged in the zone of the magnetic cell, which is twice as large as the crystal's primitive cell and folds its bands.", "Spin–orbit coupling, which is left out, may narrow this gap.", "In our tests on 202 insulators with thallium, it took 0.15 eV off the gap in the median, and up to 1.0.", "The remaining notes are on the crystal's structure and ground state.", "r²SCAN can choose the wrong magnetic order, or give one to a crystal that really has none."], "values": {"band_gap_eV": 1.98, "gap_type": "indirect", "least_direct_gap_eV": 2.07, "band_gap_with_spin_orbit_eV": null, "sizes_of_the_largest_moments_within_atomic_spheres_μB": {"Pd": 0.6, "F": 0.11}}, "structure": {"cell": {"a": 6.2, "c": 9.577}, "sites": [["Tl", "2a", 0, 0, 0], ["Tl", "4d", 0, 0.5, 0.25], ["Pd", "2b", 0, 0, 0.5], ["F", "4e", 0, 0, 0.2707], ["F", "8h", 0.211, 0.3685, 0]], "relaxed_in": "r²SCAN", "starting_structure": "a calculated one from the Open Quantum Materials Database"}, "ground_state": {"method": "r²SCAN", "program": "dft", "energy_above_hull_meV_per_atom": 57, "band_gap_eV": 0.69, "band_gap_with_spin_orbit_eV": 0.68, "magnetic_order": "antiferromagnetic"}, "notes_on_the_results": {"notes": ["HSE06 with spin–orbit coupling isn't set up here for magnets. The change that the coupling makes in r²SCAN would leave a gap of 1.97 eV, but what it does to this partly filled shell there needn't hold in HSE06."]}, "run_times": {"this_property": ["HSE06 single point with band energies (20 atoms, 24 k-points, bands at 7 k-points, spin-polarised): 85 s on 16 vCPUs (Intel Xeon)."]}}